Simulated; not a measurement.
{"material": "amorphous Zn₄₈Sn₃₂Si₂₀ oxide", "family": "amorphous oxide semiconductors", "design": {"base": "Zn", "second": "Sn", "second_percent": 32, "third": "Si", "third_percent": 20, "fourth": null, "fourth_percent": 0}, "nominal_atomic_percent": {"O": 60.32, "Si": 7.94, "Sn": 12.7, "Zn": 19.05}, "method": "One cell of this glass, which learned potentials quenched from the melt and DFT then relaxed. One cell's values scatter about the glass's. Springs kept the hot anions from pairing. So fast a quench leaves more disorder than a real glass has, and the composition may really crystallise or unmix. VASP then calculated the cells in r²SCAN+rVV10 at one k-point, without spin. A cell counts as relaxed if no force is over 0.15 eV/Å. A learned potential proposes how the ions follow a strain or a field, and directions in which it slides are pinned. That can leave one cell's modulus a fifth too high. The moduli are Voigt's averages, an upper bound. Neighbours are counted within 1.32 times the cation's usual distance to its three nearest anions, and their means are over the cations. The mean bond length averages each kind of bond's median. The formation energy is from the elements' crystals and molecules, whose runs had their own cutoff and k-meshes, with no correction. The electrons' responses are plain r²SCAN's. ε∞ is from our DFT code, by perturbation theory on a 3×3×3 mesh, with the cells as VASP had relaxed them. The ions' part of κ is VASP's, with Born charges from a finite field at one k-point. The spectrum is VASP's, of independent electrons on a 3×3×3 mesh, with the empty bands raised by HSE06's shift. Tauc's line is fitted where α is 30,000 to 200,000 per cm, and no gap is given where it ends well below the cells' lowest transitions. The index is at 633 nm, from our DFT code's ε∞, with that spectrum's dispersion.", "check_against_measurements": {"summary": "Against measurements on dense films and bulk glasses of oxides and oxynitrides, this method's mean error, and its root-mean-square error in a change, were: density 1% low and 5% (45 cases); Young's modulus 18% low and 21% (29 cases); index 1% high and 3% (34 cases); dielectric constant κ 3% low and 37% (76 cases); Tauc gap 13% low and 23% (31 cases, and 1 with no value). Over amorphous materials of all sorts, they were 1% high and 2% for 50 bond lengths, and 1% high and 13% for 53 coordination numbers. No formation energy or thermal conductivity was compared. Those cases had ε∞ from VASP's finite field at one k-point, so the index and κ with our DFT code's ε∞ haven't been compared with measurements.", "properties": {"density": {"bar": "met", "least_change_taken_as_resolved": "12%"}, "Young's modulus": {"bar": "missed, with an error in a change of 21% (23% among films), against a bar of 11% and 64% for predicting no change", "least_change_taken_as_resolved": "26%"}, "refractive index": {"bar": "missed, with an error in a change of 4.1% among films, against a bar of 3.5% and 19% for predicting no change", "least_change_taken_as_resolved": "7%"}, "dielectric constant κ": {"bar": "missed, with an error in a change of 37% (45% among films), against a bar of 15% and 90% for predicting no change", "least_change_taken_as_resolved": "57%"}, "mean bond length": {"bar": "missed, with an error in a change of 2.7% among films, against a bar of 2% and 22% for predicting no change", "least_change_taken_as_resolved": "4%"}, "mean coordination number": {"bar": "missed, with an error in a change of 13% (15% among films), against a bar of 10% and 69% for predicting no change", "least_change_taken_as_resolved": "17%"}}}, "atoms_in_the_cell": {"O": 59, "Si": 8, "Sn": 12, "Zn": 19}, "density_g_per_cm3": 5.261, "youngs_modulus_gpa": 106.195, "mean_coordination": 4.744, "mean_bond_length_angstrom": 1.96, "formation_energy_ev_per_atom": -1.978, "static_dielectric_constant": 11.604, "refractive_index": 1.937, "bulk_modulus_gpa": 108.82, "shear_modulus_gpa": 39.703, "electronic_dielectric_constant": 3.628, "hse06_gap_between_levels_at_gamma_ev": 3.059, "failures": [], "structure_from_the_learned_potential": {"cubic_cell_side_angstrom": 10.679, "positions_angstrom": {"O": [[9.817, 1.455, 0.225], [6.068, 7.567, 0.002], [6.603, 5.004, 9.228], [1.065, 5.606, 1.155], [4.965, 10.068, 6.345], [5.352, 3.578, 1.89], [0.92, 5.456, 4.23], [4.531, 1.738, 5.1], [8.04, 3.836, 7.286], [8.818, 1.494, 8.699], [5.475, 3.138, 7.549], [5.853, 7.772, 5.166], [1.642, 3.044, 1.054], [3.126, 4.67, 6.388], [6.701, 10.563, 0.738], [10.164, 8.919, 8.08], [3.159, 7.491, 5.039], [7.285, 4.971, 2.889], [4.677, 8.641, 2.071], [7.103, 7.839, 2.408], [10.187, 9.415, 0.613], [5.56, 0.473, 8.938], [1.879, 8.131, 2.284], [7.841, 1.628, 2.539], [8.929, 6.628, 8.533], [5.071, 6.111, 1.977], [10.492, 3.281, 6.778], [10.199, 7.619, 2.985], [4.544, 2.198, 0.009], [5.133, 8.201, 8.344], [3.263, 1.349, 7.99], [5.73, 10.248, 3.913], [0.911, 5.821, 7.418], [9.877, 3.57, 2.534], [3.079, 10.524, 3.718], [0.768, 0.535, 8.651], [2.215, 8.836, 7.604], [4.892, 4.764, 4.203], [3.97, 9.52, 10.352], [7.094, 0.892, 6.38], [8.036, 9.227, 9.241], [9.747, 3.952, 9.734], [10.449, 1.081, 3.181], [6.038, 5.596, 6.838], [1.975, 3.862, 8.718], [4.721, 1.274, 2.408], [1.371, 7.596, 10.057], [3.357, 6.183, 8.538], [9.124, 6.429, 0.92], [7.886, 8.311, 6.748], [7.551, 2.89, 10.654], [9.773, 0.25, 6.226], [1.679, 1.134, 5.978], [8.182, 9.573, 4.127], [0.651, 9.041, 5.151], [2.353, 2.977, 3.546], [8.93, 2.737, 4.74], [8.861, 6.034, 4.858], [2.269, 0.436, 0.725]], "Si": [[4.508, 0.643, 3.867], [2.392, 5.121, 7.754], [9.177, 2.247, 3.205], [5.688, 4.842, 2.796], [5.722, 7.524, 1.586], [8.957, 2.529, 10.004], [8.681, 8.177, 8.133], [6.54, 4.302, 7.73]], "Sn": [[9.868, 10.455, 9.658], [6.81, 9.639, 5.58], [0.922, 10.207, 6.858], [1.313, 7.479, 4.106], [6.27, 1.894, 1.13], [1.081, 4.256, 2.608], [8.537, 6.492, 2.886], [0.286, 7.567, 1.027], [8.835, 1.97, 6.65], [3.544, 0.752, 9.835], [6.014, 9.423, 9.783], [5.135, 1.251, 7.1]], "Zn": [[3.942, 8.538, 6.772], [9.987, 4.489, 5.213], [3.508, 2.684, 1.631], [0.826, 7.495, 8.249], [4.481, 6.035, 5.621], [9.872, 4.816, 7.909], [1.044, 4.308, 10.342], [7.268, 9.965, 2.487], [5.321, 6.394, 8.908], [0.693, 1.266, 1.328], [3.123, 8.067, 9.394], [8.174, 5.597, 10.191], [4.481, 8.463, 3.953], [3.623, 3.461, 4.966], [1.492, 2.31, 7.558], [3.014, 9.612, 1.678], [9.919, 10.137, 4.38], [7.317, 6.597, 5.79], [1.654, 1.188, 4.114]]}}, "structure_relaxed_by_dft": {"cubic_cell_side_angstrom": 10.658, "positions_angstrom": {"O": [[9.781, 1.454, 0.238], [6.044, 7.538, 10.658], [6.582, 4.986, 9.233], [1.072, 5.604, 1.154], [4.943, 10.048, 6.313], [5.325, 3.568, 1.875], [0.927, 5.444, 4.223], [4.532, 1.736, 5.081], [8.025, 3.819, 7.298], [8.81, 1.49, 8.682], [5.454, 3.127, 7.534], [5.846, 7.743, 5.152], [1.616, 3.027, 1.046], [3.131, 4.663, 6.372], [6.686, 10.541, 0.721], [10.151, 8.906, 8.064], [3.156, 7.474, 5.042], [7.28, 4.952, 2.847], [4.658, 8.63, 2.062], [7.085, 7.825, 2.402], [10.18, 9.414, 0.627], [5.56, 0.477, 8.912], [1.883, 8.113, 2.295], [7.812, 1.619, 2.522], [8.908, 6.608, 8.511], [5.044, 6.1, 1.991], [10.474, 3.279, 6.753], [10.181, 7.607, 2.999], [4.515, 2.188, 10.644], [5.188, 8.184, 8.295], [3.252, 1.336, 7.949], [5.725, 10.226, 3.896], [0.908, 5.812, 7.378], [9.847, 3.584, 2.557], [3.063, 10.499, 3.711], [0.789, 0.536, 8.663], [2.222, 8.832, 7.604], [4.909, 4.743, 4.209], [3.972, 9.493, 10.313], [7.085, 0.881, 6.368], [8.03, 9.208, 9.23], [9.722, 3.955, 9.722], [10.42, 1.086, 3.18], [6.032, 5.586, 6.842], [1.977, 3.866, 8.703], [4.697, 1.257, 2.384], [1.342, 7.581, 10.034], [3.349, 6.195, 8.518], [9.11, 6.427, 0.919], [7.883, 8.3, 6.725], [7.522, 2.894, 10.628], [9.76, 0.249, 6.227], [1.677, 1.145, 5.962], [8.173, 9.548, 4.113], [0.657, 9.024, 5.16], [2.351, 2.981, 3.538], [8.881, 2.725, 4.735], [8.843, 6.009, 4.85], [2.252, 0.424, 0.716]], "Si": [[4.498, 0.637, 3.853], [2.391, 5.122, 7.732], [9.141, 2.245, 3.199], [5.679, 4.823, 2.789], [5.702, 7.507, 1.585], [8.932, 2.528, 9.989], [8.67, 8.162, 8.113], [6.521, 4.287, 7.732]], "Sn": [[9.844, 10.437, 9.642], [6.799, 9.616, 5.562], [0.933, 10.2, 6.857], [1.315, 7.465, 4.117], [6.237, 1.885, 1.107], [1.078, 4.25, 2.596], [8.519, 6.485, 2.883], [0.286, 7.562, 1.041], [8.815, 1.966, 6.635], [3.513, 0.738, 9.796], [6.009, 9.402, 9.753], [5.131, 1.242, 7.079]], "Zn": [[3.942, 8.508, 6.772], [9.984, 4.474, 5.19], [3.48, 2.671, 1.616], [0.826, 7.48, 8.215], [4.493, 6.024, 5.614], [9.839, 4.811, 7.884], [1.037, 4.307, 10.321], [7.263, 9.963, 2.474], [5.313, 6.386, 8.909], [0.677, 1.237, 1.333], [3.098, 8.047, 9.391], [8.159, 5.566, 10.187], [4.471, 8.439, 3.945], [3.624, 3.453, 4.958], [1.501, 2.333, 7.526], [3.008, 9.607, 1.692], [9.904, 10.113, 4.379], [7.312, 6.573, 5.797], [1.644, 1.198, 4.099]]}}, "run_times": ["r²SCAN response to a field in our DFT code, 4 runs (98 to 101 atoms): 28 to 33 s each on one H100."]}